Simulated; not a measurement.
{"formula": "ScZnSi", "space_group": "P6_3/mmc", "property": "optical response and colour of a metal", "method": {"name": "r²SCAN", "program": "dft", "known_error": "In our tests on 21 metals, its reflectance near 633 nm missed the measured one by 4 percentage points in the median, but by 19 to 28 in copper, TiN and AuAl₂, and in an earlier test by 38 in VN."}, "notes": ["The spectrum is that of independent particles, without local fields or spin–orbit coupling. The free electrons' damping isn't calculated, but taken as 0.1 eV. The transitions between bands are smeared by 0.1 eV, and their lifetimes, which would smooth peaks and dips, are left out.", "A reflectance is a flat surface's at normal incidence, and the colour is that of its mirror reflection in daylight. They and ε are means over polarisations. The film is free-standing and has that mean ε, and the sunlight is AM1.5G. The sphere is far smaller than the wavelength, and a value for a range is a mean over photon energy. The dip is the lowest clear local minimum from 390 to 750 nm, and its place is only rough.", "The lowest plasmon is taken as the first energy at which ε₁ rises through zero with an ε₂ under 2, or under 5 if that zero is sharp. The strongest peak of energy loss can lie far higher. Over 8 eV ε₁ often grazes zero, so the plasmon can be many eV wide, and another zero could have counted. Its energy hasn't been tested against measurement."], "structure": {"cell": {"a": 4.12, "c": 6.734}, "sites": [["Sc", "2a", 0, 0, 0], ["Zn", "2c", "1/3", "2/3", 0.25], ["Si", "2d", "1/3", "2/3", 0.75]], "relaxed_in": "r²SCAN", "starting_structure": "a calculated one from the Alexandria database"}, "values": {"unscreened_plasma_energy_of_free_electrons_eV": 4.57, "least_unscreened_plasma_energy_over_polarisations_eV": 4.07, "polarisation_of_plasmon_and_onset": "along c", "lowest_plasmon_eV": 15.76, "interband_onset_eV": null, "reflectance_percent": {"450 nm": 50, "550 nm": 52, "633 nm": 53, "650 nm": 54}, "permittivity_at_633_nm": {"ε1": 2.7, "ε2": 20}, "dip_in_reflectance": {"wavelength_nm": 400, "reflectance_percent": 45}, "interband_ε2": {"0.5 eV": 24, "0.75 eV": 23, "1 eV": 19, "1.25 eV": 21, "1.5 eV": 25, "2 eV": 20, "3 eV": 13, "5 eV": 12}, "colour_CIELAB": {"L*": 77, "a*": 1, "b*": 3, "C*": 3}, "sunlight_absorbed_by_an_opaque_piece_percent": 46, "daylight_through_a_10_nm_film_percent": 23, "width_of_hyperbolic_range_eV": 0.0, "absorption_of_a_small_sphere_in_water_um2_per_um3": {"400 to 700 nm": 14, "700 to 1350 nm": 5.2}, "mean_interband_ε2_from_800_to_2500_nm": 22}, "ground_state": {"method": "r²SCAN", "program": "dft", "energy_above_hull_meV_per_atom": 29, "magnetic_order": "none"}, "notes_on_the_results": {"notes": ["The free electrons' plasma energy is 4.57 eV (4.1 across c and 5.4 along c). The plasmon is given for light polarised along c, where the crystal conducts best. That polarisation's ε₁ first rises through zero at 1.10 eV, but with an ε₂ of 19 that is too damped to count as a plasmon. The lowest zero that is sharp, or has little loss, is the plasmon at 15.76 eV.", "Up to 8 eV, the mean ε₂ of the transitions between bands has local peaks of 25 at 0.6 eV and 26 at 1.6 eV. For light polarised along c, the ε₂ of the transitions between bands is already over 1 at 0.3 eV, the lowest energy that is looked at, so no onset is given. A clear window, in which it stays under 1 just above the plasmon, is looked for only where the plasmon lies under 5 eV.", "At 633 nm, by axis, ε is 7.6 + 20i across c and −7.0 + 19i along c. Depending on the polarisation, it reflects 50% across c and 61% along c, a contrast of 11 points.", "The absorption of a small sphere of it in water has no strong, clear peak between 0.5 and 5 eV, but rises to 45 μm² per μm³ by 5 eV. The sphere's plasmon needs ε₁ near −3.5 and a small ε₂.", "From 1.60 eV to 3.08 eV, ε₁ is negative for one polarisation and positive for another, and that is the widest of several such stretches. But to count as hyperbolic it has to be larger in size than ε₂ in both, and no such range is 0.05 eV wide. Within that stretch it comes nearest at 1.95 eV, where ε is 7.5 + 20i across c and −7.2 + 19i along c.", "The remaining notes are on the crystal's structure and ground state.", "Another structure of this formula, one from Alexandria in space group Pnma, lies 17 meV per atom below the crystal."]}, "run_times": {"this_property": ["r²SCAN single point with independent-particle optics (6 atoms, 847 k-points, 69 bands, k·p interpolation between the k-points): 58 s on 4 vCPUs (Intel Xeon)."]}}